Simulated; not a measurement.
{"material": "amorphous Hf₆₅Si₂₂Y₁₃ oxide", "family": "amorphous high-κ oxides", "design": {"base": "Hf", "second": "Si", "second_percent": 22, "third": "Y", "third_percent": 13, "fourth": null, "fourth_percent": 0, "nitrogen": 0}, "nominal_atomic_percent": {"Hf": 22.15, "O": 65.93, "Si": 7.5, "Y": 4.43}, "method": "One cell of this glass, which learned potentials quenched from the melt and DFT then relaxed. One cell's values scatter about the glass's. Springs kept the hot anions from pairing. So fast a quench leaves more disorder than a real glass has, and the composition may really crystallise or unmix. VASP then calculated the cells in r²SCAN+rVV10 at one k-point, without spin. A cell counts as relaxed if no force is over 0.15 eV/Å. A learned potential proposes how the ions follow a strain or a field, and directions in which it slides are pinned. That can leave one cell's modulus a fifth too high. The moduli are Voigt's averages, an upper bound. Neighbours are counted within 1.32 times the cation's usual distance to its three nearest anions, and their means are over the cations. The mean bond length averages each kind of bond's median. The formation energy is from the elements' crystals and molecules, whose runs had their own cutoff and k-meshes, with no correction. The electrons' responses are plain r²SCAN's. The spectrum is of independent electrons on a finer mesh, with the empty bands raised by HSE06's shift. Tauc's line is fitted where α is 30,000 to 200,000 per cm, and no gap is given where it ends well below the cells' lowest transitions. The index is at 633 nm, from ε∞ in a finite field, with that spectrum's dispersion.", "check_against_measurements": {"summary": "Against measurements on dense films and bulk glasses of oxides and oxynitrides, this method's mean error, and its root-mean-square error in a change, were: density 1% low and 5% (45 cases); Young's modulus 18% low and 21% (29 cases); index 1% high and 3% (34 cases); dielectric constant κ 3% low and 37% (76 cases); Tauc gap 13% low and 23% (31 cases, and 1 with no value). Over amorphous materials of all sorts, they were 1% high and 2% for 50 bond lengths, and 1% high and 13% for 53 coordination numbers. No formation energy or thermal conductivity was compared.", "properties": {"density": {"bar": "met", "least_change_taken_as_resolved": "12%"}, "Young's modulus": {"bar": "missed, with an error in a change of 21% (23% among films), against a bar of 11% and 64% for predicting no change", "least_change_taken_as_resolved": "26%"}, "refractive index": {"bar": "missed, with an error in a change of 4.1% among films, against a bar of 3.5% and 19% for predicting no change", "least_change_taken_as_resolved": "7%"}, "dielectric constant κ": {"bar": "missed, with an error in a change of 37% (45% among films), against a bar of 15% and 90% for predicting no change", "least_change_taken_as_resolved": "57%"}, "Tauc gap": {"bar": "missed, with an error in a change of 23%, against a bar of 9% and 39% for predicting no change", "least_change_taken_as_resolved": "26%"}, "mean bond length": {"bar": "missed, with an error in a change of 2.7% among films, against a bar of 2% and 22% for predicting no change", "least_change_taken_as_resolved": "4%"}, "mean coordination number": {"bar": "missed, with an error in a change of 13% (15% among films), against a bar of 10% and 69% for predicting no change", "least_change_taken_as_resolved": "17%"}}}, "atoms_in_the_cell": {"Hf": 22, "O": 66, "Si": 8, "Y": 4}, "density_g_per_cm3": 7.284, "youngs_modulus_gpa": 115.165, "mean_coordination": 5.706, "mean_bond_length_angstrom": 2.062, "formation_energy_ev_per_atom": -3.556, "bulk_modulus_gpa": 93.427, "shear_modulus_gpa": 44.48, "failures": [], "structure_from_the_learned_potential": {"cubic_cell_side_angstrom": 10.86, "positions_angstrom": {"Hf": [[8.657, 2.155, 7.258], [6.677, 4.246, 8.872], [10.029, 3.357, 10.585], [9.569, 0.098, 9.676], [1.155, 4.441, 5.584], [5.543, 1.453, 5.208], [8.647, 10.485, 2.38], [3.267, 3.055, 10.614], [2.456, 10.434, 10.346], [6.555, 5.337, 4.005], [5.863, 9.06, 3.593], [6.12, 10.085, 0.222], [9.359, 5.25, 2.956], [2.195, 1.275, 4.244], [5.457, 9.381, 6.925], [9.474, 2.323, 4.087], [7.772, 8.193, 8.723], [5.218, 1.155, 8.905], [0.289, 8.059, 8.849], [8.414, 10.164, 5.592], [8.729, 5.965, 6.643], [6.612, 6.53, 1.021]], "O": [[10.571, 5.357, 6.495], [6.876, 2.103, 8.261], [8.157, 3.864, 4.076], [8.046, 3.462, 10.297], [4.84, 3.065, 9.399], [0.517, 1.59, 2.949], [4.517, 3.354, 1.27], [7.248, 4.897, 2.05], [10.036, 9.053, 5.836], [8.781, 6.809, 1.354], [10.134, 2.035, 8.849], [6.598, 10.422, 2.192], [6.784, 8.125, 10.61], [5.029, 3.135, 6.151], [9.392, 8.991, 9.587], [7.388, 6.254, 8.383], [2.09, 0.504, 1.19], [10.049, 9.255, 1.595], [9.609, 7.343, 7.87], [2.647, 4.815, 9.967], [0.192, 7.427, 10.778], [4.902, 5.063, 8.033], [3.987, 0.535, 4.33], [4.653, 4.887, 3.458], [1.75, 6.535, 8.443], [4.361, 10.308, 9.936], [3.192, 5.145, 6.094], [2.739, 8.449, 10.817], [6.309, 10.374, 5.215], [4.595, 8.505, 5.173], [9.759, 3.943, 1.564], [4.745, 0.446, 7.04], [7.926, 9.136, 3.813], [2.776, 1.427, 9.347], [1.23, 0.082, 5.768], [6.493, 9.963, 8.768], [5.874, 1.213, 0.021], [4.332, 7.981, 7.834], [0.752, 10.193, 9.245], [10.297, 2.393, 6.045], [1.41, 8.644, 7.028], [1.323, 2.928, 0.577], [4.482, 6.779, 0.827], [8.128, 10.752, 0.183], [1.609, 6.25, 4.585], [2.062, 2.544, 5.7], [8.388, 6.264, 4.645], [2.551, 7.573, 2.466], [10.757, 4.122, 3.998], [5.639, 2.506, 3.401], [2.891, 2.862, 3.222], [7.77, 1.536, 5.511], [1.368, 8.754, 4.376], [1.499, 3.848, 7.776], [10.823, 4.874, 9.64], [7.352, 8.57, 6.748], [8.148, 4.135, 7.317], [8.95, 0.112, 7.634], [6.005, 5.336, 10.424], [10.417, 1.212, 0.442], [0.006, 6.958, 2.62], [5.851, 5.625, 5.821], [4.596, 9.172, 1.778], [9.538, 0.223, 4.161], [8.429, 1.654, 2.416], [6.212, 7.147, 2.998]], "Si": [[0.714, 9.398, 5.755], [4.342, 3.426, 2.902], [1.339, 7.373, 3.488], [4.694, 4.676, 6.474], [3.562, 8.008, 1.303], [0.858, 1.572, 1.368], [10.152, 7.702, 1.218], [1.379, 5.005, 8.894]], "Y": [[4.13, 6.521, 9.482], [1.15, 1.662, 7.493], [3.013, 7.353, 6.144], [6.907, 2.703, 1.314]]}}, "structure_relaxed_by_dft": {"cubic_cell_side_angstrom": 10.824, "positions_angstrom": {"Hf": [[8.65, 2.178, 7.227], [6.655, 4.238, 8.844], [9.995, 3.344, 10.555], [9.534, 0.1, 9.644], [1.122, 4.389, 5.578], [5.552, 1.446, 5.203], [8.618, 10.449, 2.374], [3.268, 3.051, 10.575], [2.45, 10.401, 10.309], [6.52, 5.306, 3.987], [5.828, 9.045, 3.582], [6.085, 10.063, 0.239], [9.33, 5.246, 2.949], [2.207, 1.24, 4.213], [5.443, 9.34, 6.902], [9.454, 2.327, 4.06], [7.751, 8.172, 8.71], [5.213, 1.156, 8.861], [0.294, 8.045, 8.809], [8.399, 10.131, 5.582], [8.667, 5.98, 6.611], [6.592, 6.516, 1.025]], "O": [[10.498, 5.346, 6.46], [6.883, 2.083, 8.234], [8.127, 3.851, 4.07], [8.016, 3.449, 10.262], [4.833, 3.065, 9.354], [0.514, 1.586, 2.945], [4.519, 3.353, 1.266], [7.23, 4.887, 2.048], [9.996, 8.974, 5.789], [8.755, 6.787, 1.325], [10.1, 2.035, 8.823], [6.561, 10.418, 2.198], [6.757, 8.117, 10.584], [5.011, 3.099, 6.186], [9.376, 8.964, 9.579], [7.343, 6.239, 8.372], [2.095, 0.493, 1.2], [10.036, 9.225, 1.59], [9.566, 7.318, 7.863], [2.641, 4.805, 9.933], [0.219, 7.392, 10.738], [4.872, 5.063, 8.017], [4.015, 0.517, 4.283], [4.594, 4.919, 3.44], [1.735, 6.513, 8.386], [4.355, 10.273, 9.896], [3.166, 5.097, 6.074], [2.732, 8.418, 10.768], [6.306, 10.34, 5.219], [4.58, 8.468, 5.164], [9.701, 3.892, 1.576], [4.716, 0.435, 7.007], [7.893, 9.106, 3.792], [2.769, 1.423, 9.323], [1.21, 0.077, 5.734], [6.492, 9.942, 8.725], [5.852, 1.223, 0.01], [4.307, 7.969, 7.825], [0.754, 10.177, 9.195], [10.296, 2.432, 6.021], [1.405, 8.62, 7.001], [1.319, 2.921, 0.563], [4.477, 6.756, 0.835], [8.094, 10.715, 0.191], [1.575, 6.215, 4.594], [2.085, 2.507, 5.67], [8.344, 6.255, 4.597], [2.535, 7.508, 2.45], [10.728, 4.106, 3.961], [5.624, 2.565, 3.434], [2.87, 2.836, 3.187], [7.757, 1.537, 5.491], [1.371, 8.728, 4.339], [1.479, 3.821, 7.755], [10.779, 4.868, 9.616], [7.337, 8.51, 6.719], [8.106, 4.137, 7.275], [8.953, 0.108, 7.579], [5.991, 5.314, 10.401], [10.382, 1.194, 0.447], [10.821, 6.924, 2.612], [5.831, 5.589, 5.812], [4.554, 9.158, 1.78], [9.524, 0.216, 4.154], [8.395, 1.643, 2.42], [6.176, 7.135, 2.987]], "Si": [[0.705, 9.356, 5.719], [4.312, 3.446, 2.894], [1.333, 7.327, 3.483], [4.666, 4.645, 6.469], [3.539, 7.976, 1.3], [0.861, 1.567, 1.366], [10.135, 7.671, 1.205], [1.37, 4.992, 8.863]], "Y": [[4.129, 6.51, 9.468], [1.168, 1.631, 7.471], [3.005, 7.302, 6.139], [6.892, 2.707, 1.314]]}}, "run_times": ["melt and quench on the learned potential PET-MAD-S 1.6 (with VASP's single points, to correct its pressure), 6 runs (97 to 102 atoms): 7,162 to 8,321 s each on 4 vCPUs (AMD EPYC).", "r²SCAN+rVV10 relaxation in VASP, 6 runs (97 to 102 atoms): 331 to 1,565 s each on 16 vCPUs (AMD EPYC, Intel Xeon).", "r²SCAN response to a field in VASP, 4 runs (97 to 102 atoms): 1,129 to 1,805 s each on 16 vCPUs (AMD EPYC, Intel Xeon).", "r²SCAN+rVV10 force constants in VASP, 4 runs (97 to 102 atoms): 681 to 1,827 s each on 16 vCPUs (AMD EPYC, Intel Xeon).", "r²SCAN+rVV10 elastic constants in VASP, 6 runs (97 to 102 atoms): 759 to 1,452 s each on 16 vCPUs (AMD EPYC, Intel Xeon).", "HSE06 levels in VASP, 4 runs (97 to 102 atoms): 171 to 609 s each on 16 vCPUs (AMD EPYC).", "r²SCAN optical spectrum in VASP, 4 runs (97 to 102 atoms): 573 to 972 s each on 16 vCPUs (AMD EPYC, Intel Xeon)."]}